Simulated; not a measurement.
{"material": "P6₃mc AlN(11-20) on Im-3m Ta(100)", "what": "A dielectric film's permittivity, and the inverse capacitance of its ideal interface, calculated in r²SCAN+rVV10", "check_against_measurements": "The interface capacitance from this method failed its check against measurements, so it is only an ideal, abrupt interface's and shouldn't be taken for a real device's. On six measured capacitors it did worse than guessing, being about 60 m²/F too low for two of amorphous Al₂O₃, for which sapphire stood in, and from 7 too low to 9 too high for the others. The permittivities were far better than guessing, but also missed the bars that were set beforehand: the static one through a few crystals with soft modes, and the electronic one narrowly.", "cell": {"method": "Both lattices are from r²SCAN+rVV10 in VASP, and the electrode is strained to fit the film. This is the pair's smallest fit, whose faces needn't be those that would grow. The learned potential PET-MAD, with D3's dispersion, relaxed 32 placings and chose the endings and how the two lie. r²SCAN+rVV10 in our DFT code then relaxed the stack to 0.01 eV/Å, within any symmetry that it nearly had, and with the electrode's last 3 Å held where that potential left it. The DFT runs have no spin. It wasn't searched for unstable modes, and nothing tests whether the two would react.", "film": {"bulk_lattice_lengths_A": [3.102, 3.102, 4.972], "atoms": 112, "thickness_between_outer_atoms_A": 20.4, "plane_at_the_interface_before_relaxing": "4 Al and 4 N"}, "electrode": {"bulk_lattice_lengths_A": [3.294, 3.294, 3.294], "atoms": 30, "thickness_between_outer_atoms_A": 8.3, "plane_at_the_interface_before_relaxing": "5 Ta", "strain_in_the_plane": "+3.1% and −4.5%"}, "shortest_distance_across": "2.12 Å, from the electrode's Ta to the film's N"}, "definitions": "The permittivity is along the film's normal. For a film of thickness t, 1/C per area is t/(ε ε₀) plus this one interface's inverse capacitance, and a capacitor's other interface adds its own. t counts from where the film would begin if all its atoms had the density of its middle, and each Å by which that plane is moved into the film adds 11.29/ε m²/F. A negative value only means that the film acts thinner than t. The added oxide thickness is the same quantity in Å of SiO₂. The electrode's imperfect screening is included. A small part of that, the Fermi level's rise within its bands, was worked out from its levels outside the program. Here t counts from 1.00 Å above the electrode's highest atom. Our DFT code's own output counts t from the input's dielectric_boundary, midway between the two sides, and lacks that small part, so it prints another value.", "with_relaxed_ions": {"method": "r²SCAN+rVV10, on 4×4 k-points with 0.15 eV of Gaussian smearing. A charged sheet over the film draws in 3×10¹² electrons per cm², and the values come from a straight line through the potential's change in the film. The ions relax in its field, at 0 K, with the film free along its normal and in shear but clamped in its plane. Constant forces cancel those that the first relaxation left.", "program": "Our DFT code (PAW, 500 eV)", "known_error": "The permittivity was a median of 4% from measurements at room temperature, on 39 crystals, but four of the five measured above 30 came out 18 to 110% too high. The inverse capacitance failed its check, and in trials on about 40 stacks a thicker film, a tighter relaxation or an electrode's finer k-mesh moved it by up to 0.8 m²/F, but for one that then fell into another structure.", "errors_from_the_lines_bend_and_any_leak_alone": {"permittivity": 0.04, "inverse_capacitance_m2_per_F": 0.08}, "static_permittivity": 7.86, "inverse_interface_capacitance_m2_per_F": -1.0, "added_oxide_thickness_A": -0.3}, "with_frozen_ions": {"method": "r²SCAN+rVV10, on 4×4 k-points with 0.15 eV of Gaussian smearing. A charged sheet over the film draws in 3×10¹² electrons per cm², and the values come from a straight line through the potential's change in the film. The ions are frozen.", "program": "Our DFT code (PAW, 500 eV)", "known_error": "The permittivity was 5% too high on average, against 36 measured crystals. This inverse capacitance wasn't compared with measurements. A k-mesh twice as fine moved it by up to 0.3 m²/F on ten electrodes. VASP repeated it within 0.5 on five of the six stacks that had a value in both codes.", "errors_from_the_lines_bend_and_any_leak_alone": {"permittivity": 0.02, "inverse_capacitance_m2_per_F": 0.1}, "electronic_permittivity": 4.2, "inverse_interface_capacitance_m2_per_F": -1.2, "added_oxide_thickness_A": -0.4}, "bulk_crystal": {"method": "The dielectric response of the film's bulk crystal in r²SCAN+rVV10, along the film's normal, at 0 K and in a fixed cell", "program": "our DFT code", "known_error": "Against measurements, the electronic value was 5% too high on average (41 crystals). The static one was a median of 5% off (43), but up to 60% too high where a mode is soft, and over three times too high in rutile.", "pressure_at_this_lattice_GPa": 0.3, "static_permittivity": 7.74, "electronic_permittivity": 4.19}, "structure": {"about": "As relaxed above. The first 112 atoms are the film's.", "cell_in_the_plane_A": [[4.972, 5.372], [-4.972, 5.372]], "symbols": "Al Al N N Al Al N N Al Al N N Al Al N N Al Al N N Al Al N N Al Al N N Al Al N N Al Al N N Al Al N N Al Al N N Al Al N N Al Al N N Al Al N N Al Al N N Al Al N N Al Al N N Al Al N N Al Al N N Al Al N N Al Al N N Al Al N N Al Al N N Al Al N N Al Al N N Al Al N N Al Al N N Al Al N N Ta Ta Ta Ta Ta Ta Ta Ta Ta Ta Ta Ta Ta Ta Ta Ta Ta Ta Ta Ta Ta Ta Ta Ta Ta Ta Ta Ta Ta Ta", "positions_A": "-0.07 6.02 36.09; 2.41 4.54 36.09; -1.84 6.18 36.26; 0.64 4.38 36.26; 0.03 8.85 34.77; -2.46 7.08 34.77; 3.10 3.49 34.73; 0.62 1.70 34.73; 0.02 6.17 33.15; 2.51 4.39 33.15; -1.88 6.19 33.17; 0.61 4.38 33.17; 0.02 8.86 31.62; -2.47 7.07 31.62; 3.09 3.49 31.61; 0.61 1.70 31.61; 0.02 6.17 30.06; 2.51 4.39 30.06; -1.88 6.18 30.06; 0.61 4.38 30.06; 0.02 8.86 28.51; -2.47 7.07 28.51; 3.09 3.49 28.51; 0.61 1.70 28.51; 0.02 6.18 26.95; 2.51 4.38 26.95; -1.88 6.18 26.95; 0.61 4.38 26.96; 0.02 8.86 25.40; -2.47 7.07 25.40; 3.09 3.49 25.40; 0.61 1.70 25.41; 0.02 6.18 23.84; 2.51 4.38 23.84; -1.88 6.18 23.85; 0.61 4.39 23.86; 0.02 8.86 22.29; -2.46 7.07 22.29; 3.09 3.49 22.28; 0.61 1.70 22.31; 0.02 6.18 20.72; 2.52 4.39 20.72; -1.88 6.18 20.73; 0.62 4.39 20.76; 0.02 8.85 19.15; -2.45 7.10 19.17; 3.09 3.50 19.13; 0.62 1.70 19.22; 0.05 6.26 17.48; 2.46 4.31 17.50; -1.88 6.25 17.59; 0.55 4.42 17.67; 0.98 9.05 15.90; -2.73 6.92 15.99; 2.67 3.38 15.83; 0.32 1.61 16.15; -0.07 0.65 36.09; -2.56 4.54 36.09; 3.13 6.18 36.26; 0.64 9.76 36.26; 0.03 3.48 34.77; 2.51 7.08 34.77; -1.87 3.49 34.73; 0.62 7.07 34.73; 0.02 0.80 33.15; -2.47 4.39 33.15; 3.09 6.19 33.17; 0.60 9.75 33.17; 0.02 3.49 31.62; 2.51 7.07 31.62; -1.88 3.49 31.61; 0.61 7.07 31.61; 0.02 0.80 30.06; -2.47 4.39 30.06; 3.09 6.18 30.06; 0.61 9.76 30.06; 0.02 3.49 28.51; 2.51 7.07 28.51; -1.88 3.49 28.51; 0.61 7.07 28.51; 0.02 0.80 26.96; -2.47 4.39 26.96; 3.09 6.18 26.96; 0.61 9.76 26.95; 0.02 3.49 25.41; 2.51 7.07 25.41; -1.88 3.49 25.41; 0.61 7.07 25.40; 0.02 0.80 23.86; -2.47 4.39 23.86; 3.09 6.17 23.86; 0.61 9.75 23.85; 0.03 3.49 22.31; 2.50 7.07 22.31; -1.88 3.49 22.32; 0.60 7.07 22.28; 0.02 0.80 20.76; -2.47 4.38 20.78; 3.10 6.17 20.77; 0.60 9.75 20.73; 0.04 3.50 19.23; 2.48 7.05 19.24; -1.86 3.47 19.26; 0.59 7.07 19.15; -0.01 0.72 17.75; -2.39 4.48 17.80; 3.09 6.08 17.76; 0.70 9.77 17.66; -0.08 3.48 16.20; 2.78 7.06 16.26; -1.99 3.59 16.22; 0.81 7.16 15.96; -0.91 2.63 6.00; -1.90 4.78 7.47; -0.91 2.64 9.13; -1.94 4.75 10.89; -0.90 2.65 12.52; -1.66 4.63 14.24; -2.90 6.93 6.00; 1.08 3.71 7.47; -2.90 6.91 9.13; 1.11 3.66 10.81; -2.90 6.91 12.63; 1.42 3.91 14.11; 3.07 4.78 6.00; 2.07 6.93 7.47; 3.08 4.78 9.12; 2.07 6.97 10.82; 3.15 4.74 12.34; 1.83 6.71 13.96; 1.08 9.08 6.00; 0.09 0.48 7.47; 1.08 9.09 9.12; 0.11 0.51 10.88; 1.07 9.12 12.66; -0.21 0.70 14.32; 0.08 5.86 6.00; -0.91 8.00 7.47; 0.07 5.85 9.12; -0.90 7.99 10.84; 0.03 5.83 12.34; -0.91 7.95 14.24"}, "run_times": ["structure search with the learned potential PET-MAD and D3 (142 atoms): 271 s on 16 vCPUs (Intel Xeon).", "r²SCAN+rVV10 relaxation of the stack in our DFT code (142 atoms): 1,010 s on 16 vCPUs (Intel Xeon).", "r²SCAN+rVV10 gating of the stack with frozen ions in our DFT code (142 atoms): 625 s on 16 vCPUs (AMD EPYC).", "r²SCAN+rVV10 gating of the stack with relaxed ions in our DFT code (142 atoms): 1,218 s on 32 vCPUs (AMD EPYC).", "r²SCAN+rVV10 dielectric response of the bulk crystal in our DFT code (4 atoms): 18 s on 16 vCPUs (AMD EPYC)."]}